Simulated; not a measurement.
{"series": "The intrinsic stacking fault on (1 1 1) in fcc Ni(1−x)Co(x)", "what_changes": "the composition", "about": "These values are gathered from the members' own records, and the series may have further members that aren't given here. A pair of members is compared in the methods that have both. The methods disagree on it if two put it in opposite orders, each by more than any stated margin, and it's otherwise too close to tell if one is within that margin. Signs are counted likewise. A percentage is null where the mean size is within the margin. Agreement between methods doesn't show that they're right.", "quantities": [{"quantity": "the fault's energy, in mJ/m²", "methods_and_checks": ["The changes from the pure host missed their check against six measured alloys, of Cu, Ag, Ni and Ge. All fell, as measured, but five fell too far, and the median error was 91% (19 mJ/m²). In Cu that can take the energy below zero, where the measured ones stay positive. The one semiconductor was GeSi, whose measured change is within its own error. Real alloys needn't be random."], "members": [{"member": "x = 0"}, {"member": "x = 0.167"}, {"member": "x = 0.333"}, {"member": "x = 0.5"}, {"member": "x = 0.667"}]}]}